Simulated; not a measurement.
{"material": "amorphous Hf₄₄Ta₂₉Al₂₂Sc₅ oxide", "family": "amorphous high-κ oxides", "design": {"base": "Hf", "second": "Ta", "second_percent": 29, "third": "Al", "third_percent": 22, "fourth": "Sc", "fourth_percent": 5, "nitrogen": 0}, "nominal_atomic_percent": {"Al": 7.31, "Hf": 14.62, "O": 66.78, "Sc": 1.66, "Ta": 9.63}, "method": "One cell of this glass, which learned potentials quenched from the melt and DFT then relaxed. One cell's values scatter about the glass's. Springs kept the hot anions from pairing. So fast a quench leaves more disorder than a real glass has, and the composition may really crystallise or unmix. VASP then calculated the cells in r²SCAN+rVV10 at one k-point, without spin. A cell counts as relaxed if no force is over 0.15 eV/Å. A learned potential proposes how the ions follow a strain or a field, and directions in which it slides are pinned. That can leave one cell's modulus a fifth too high. The moduli are Voigt's averages, an upper bound. Neighbours are counted within 1.32 times the cation's usual distance to its three nearest anions, and their means are over the cations. The mean bond length averages each kind of bond's median. The formation energy is from the elements' crystals and molecules, whose runs had their own cutoff and k-meshes, with no correction. The electrons' responses are plain r²SCAN's. The spectrum is of independent electrons on a finer mesh, with the empty bands raised by HSE06's shift. Tauc's line is fitted where α is 30,000 to 200,000 per cm, and no gap is given where it ends well below the cells' lowest transitions. The index is at 633 nm, from ε∞ in a finite field, with that spectrum's dispersion.", "check_against_measurements": {"summary": "Against measurements on dense films and bulk glasses of oxides and oxynitrides, this method's mean error, and its root-mean-square error in a change, were: density 1% low and 5% (45 cases); Young's modulus 18% low and 21% (29 cases); index 1% high and 3% (34 cases); dielectric constant κ 3% low and 37% (76 cases); Tauc gap 13% low and 23% (31 cases, and 1 with no value). Over amorphous materials of all sorts, they were 1% high and 2% for 50 bond lengths, and 1% high and 13% for 53 coordination numbers. No formation energy or thermal conductivity was compared.", "properties": {"density": {"bar": "met", "least_change_taken_as_resolved": "12%"}, "Young's modulus": {"bar": "missed, with an error in a change of 21% (23% among films), against a bar of 11% and 64% for predicting no change", "least_change_taken_as_resolved": "26%"}, "refractive index": {"bar": "missed, with an error in a change of 4.1% among films, against a bar of 3.5% and 19% for predicting no change", "least_change_taken_as_resolved": "7%"}, "dielectric constant κ": {"bar": "missed, with an error in a change of 37% (45% among films), against a bar of 15% and 90% for predicting no change", "least_change_taken_as_resolved": "57%"}, "Tauc gap": {"bar": "missed, with an error in a change of 23%, against a bar of 9% and 39% for predicting no change", "least_change_taken_as_resolved": "26%"}, "mean bond length": {"bar": "missed, with an error in a change of 2.7% among films, against a bar of 2% and 22% for predicting no change", "least_change_taken_as_resolved": "4%"}, "mean coordination number": {"bar": "missed, with an error in a change of 13% (15% among films), against a bar of 10% and 69% for predicting no change", "least_change_taken_as_resolved": "17%"}}}, "atoms_in_the_cell": {"Al": 8, "Hf": 14, "O": 68, "Sc": 2, "Ta": 10}, "density_g_per_cm3": 7.183, "youngs_modulus_gpa": 108.346, "mean_coordination": 5.529, "mean_bond_length_angstrom": 1.985, "formation_energy_ev_per_atom": -3.373, "static_dielectric_constant": 14.254, "refractive_index": 1.976, "tauc_gap_ev": 5.176, "bulk_modulus_gpa": 93.574, "shear_modulus_gpa": 41.448, "electronic_dielectric_constant": 3.789, "hse06_gap_between_levels_at_gamma_ev": 5.142, "failures": [], "structure_from_the_learned_potential": {"cubic_cell_side_angstrom": 11.01, "positions_angstrom": {"Al": [[0.333, 10.356, 4.171], [8.458, 8.859, 2.921], [5.437, 5.867, 5.518], [2.029, 1.522, 10.281], [9.823, 3.813, 4.898], [1.406, 10.372, 1.355], [8.588, 6.494, 5.018], [2.399, 8.041, 2.537]], "Hf": [[10.372, 10.469, 9.614], [10.725, 2.467, 8.127], [6.571, 3.921, 3.528], [6.681, 9.121, 5.67], [8.773, 1.011, 3.613], [4.46, 1.244, 4.906], [3.665, 2.3, 1.913], [2.796, 4.669, 3.999], [8.611, 3.524, 0.33], [1.12, 5.779, 6.595], [10.054, 5.497, 9.116], [4.956, 9.696, 2.882], [2.39, 10.991, 7.275], [4.171, 10.323, 10.552]], "O": [[10.77, 6.916, 7.791], [5.929, 2.449, 4.699], [3.188, 6.156, 5.605], [7.318, 0.426, 2.426], [8.704, 7.135, 3.377], [1.679, 4.139, 5.57], [1.504, 1.273, 1.209], [9.542, 10.14, 3.316], [8.878, 5.693, 10.811], [8.407, 7.996, 5.952], [6.978, 3.97, 9.986], [2.01, 6.305, 3.093], [3.133, 10.103, 1.223], [1.947, 3.166, 9.64], [7.939, 4.583, 1.987], [3.557, 5.64, 0.158], [9.286, 0.906, 8.141], [7.91, 0.421, 5.425], [1.28, 7.812, 5.96], [3.306, 8.773, 3.988], [0.396, 9.875, 0.086], [8.7, 10.726, 10.736], [8.426, 8.394, 1.222], [6.601, 2.067, 7.92], [10.424, 6.291, 1.736], [3.946, 1.092, 6.777], [2.511, 5.812, 8.059], [3.419, 9.202, 7.135], [6.456, 6.595, 1.2], [0.656, 9.823, 8.001], [0.941, 5.585, 10.306], [0.126, 3.603, 3.677], [9.982, 5.485, 5.402], [1.349, 1.722, 7.257], [0.177, 4.429, 7.817], [9.456, 1.983, 1.738], [5.29, 7.652, 5.734], [10.248, 2.578, 6.074], [4.374, 0.65, 2.845], [2.751, 0.136, 9.359], [5.883, 0.298, 9.995], [2.964, 2.507, 4.0], [10.731, 3.889, 0.879], [0.316, 1.244, 9.72], [10.995, 1.097, 3.661], [5.236, 3.364, 2.071], [9.248, 9.187, 8.404], [1.714, 7.529, 0.978], [5.607, 5.152, 7.07], [4.784, 4.939, 4.138], [8.435, 3.04, 4.12], [10.465, 9.795, 5.588], [4.172, 8.416, 10.219], [6.812, 9.005, 3.586], [7.145, 2.039, 0.304], [2.119, 3.907, 1.957], [8.259, 5.693, 8.147], [4.543, 4.049, 9.21], [7.1, 5.538, 4.823], [1.155, 9.468, 2.854], [5.207, 10.359, 4.896], [9.58, 3.506, 9.526], [1.772, 0.041, 5.247], [5.861, 6.66, 9.661], [4.214, 7.848, 1.984], [3.819, 1.742, 10.994], [6.735, 10.111, 7.44], [5.774, 9.837, 0.997]], "Sc": [[1.125, 2.082, 5.26], [5.678, 2.387, 9.761]], "Ta": [[3.172, 8.07, 5.72], [2.837, 4.781, 9.54], [10.404, 8.704, 7.069], [8.398, 6.532, 1.456], [0.23, 2.596, 2.091], [7.151, 0.16, 0.524], [6.523, 5.27, 8.674], [1.079, 5.811, 1.224], [7.633, 0.705, 7.271], [4.821, 7.046, 0.325]]}}, "structure_relaxed_by_dft": {"cubic_cell_side_angstrom": 10.965, "positions_angstrom": {"Al": [[0.351, 10.32, 4.148], [8.418, 8.832, 2.916], [5.379, 5.851, 5.476], [2.016, 1.522, 10.251], [9.775, 3.799, 4.877], [1.4, 10.304, 1.345], [8.547, 6.476, 5.007], [2.393, 8.0, 2.52]], "Hf": [[10.354, 10.417, 9.551], [10.691, 2.469, 8.117], [6.544, 3.905, 3.518], [6.66, 9.137, 5.676], [8.732, 0.988, 3.592], [4.413, 1.227, 4.906], [3.665, 2.286, 1.908], [2.782, 4.646, 3.976], [8.563, 3.51, 0.337], [1.113, 5.769, 6.552], [9.973, 5.479, 9.051], [4.931, 9.648, 2.871], [2.391, 10.943, 7.263], [4.149, 10.258, 10.5]], "O": [[10.716, 6.887, 7.747], [5.897, 2.426, 4.691], [3.201, 6.128, 5.559], [7.284, 0.382, 2.412], [8.67, 7.118, 3.37], [1.681, 4.122, 5.558], [1.513, 1.246, 1.201], [9.53, 10.091, 3.299], [8.854, 5.704, 10.754], [8.405, 7.994, 5.929], [6.921, 3.986, 10.025], [1.982, 6.273, 3.079], [3.127, 10.032, 1.237], [1.931, 3.144, 9.564], [7.932, 4.57, 2.0], [3.538, 5.6, 0.158], [9.261, 0.895, 8.1], [7.844, 0.363, 5.384], [1.282, 7.797, 5.925], [3.29, 8.742, 3.963], [0.397, 9.804, 0.08], [8.689, 10.664, 10.664], [8.339, 8.389, 1.215], [6.612, 2.156, 7.925], [10.376, 6.285, 1.739], [3.962, 1.099, 6.796], [2.513, 5.834, 8.015], [3.434, 9.174, 7.134], [6.417, 6.534, 1.199], [0.665, 9.776, 7.962], [0.94, 5.547, 10.253], [0.132, 3.599, 3.667], [9.948, 5.471, 5.379], [1.344, 1.71, 7.225], [0.188, 4.422, 7.781], [9.415, 1.97, 1.736], [5.281, 7.633, 5.709], [10.185, 2.574, 6.066], [4.369, 0.644, 2.834], [2.712, 0.126, 9.339], [5.855, 0.288, 9.942], [2.947, 2.499, 3.985], [10.683, 3.884, 0.881], [0.303, 1.252, 9.712], [0.003, 1.1, 3.647], [5.256, 3.327, 2.032], [9.201, 9.139, 8.368], [1.711, 7.494, 0.956], [5.531, 5.107, 7.012], [4.766, 4.924, 4.077], [8.398, 3.008, 4.104], [10.443, 9.834, 5.58], [4.111, 8.361, 10.143], [6.788, 8.978, 3.6], [7.144, 1.993, 0.3], [2.123, 3.879, 1.941], [8.188, 5.599, 8.071], [4.531, 4.045, 9.166], [7.063, 5.521, 4.811], [1.152, 9.412, 2.845], [5.145, 10.295, 4.901], [9.524, 3.495, 9.492], [1.833, 0.054, 5.211], [5.854, 6.653, 9.591], [4.199, 7.794, 1.978], [3.804, 1.739, 10.941], [6.706, 10.127, 7.448], [5.733, 9.753, 0.974]], "Sc": [[1.122, 2.085, 5.25], [5.647, 2.381, 9.771]], "Ta": [[3.198, 8.052, 5.704], [2.802, 4.778, 9.486], [10.344, 8.668, 7.009], [8.359, 6.513, 1.452], [0.239, 2.575, 2.082], [7.134, 0.105, 0.502], [6.438, 5.21, 8.628], [1.068, 5.777, 1.221], [7.597, 0.766, 7.239], [4.801, 7.014, 0.31]]}}, "run_times": ["melt and quench on the learned potential PET-MAD-S 1.6 (with VASP's single points, to correct its pressure), 6 runs (96 to 102 atoms): 6,196 to 7,152 s each on 4 vCPUs (AMD EPYC).", "r²SCAN+rVV10 relaxation in VASP, 6 runs (96 to 102 atoms): 322 to 759 s each on 16 vCPUs (AMD EPYC, Intel Xeon).", "r²SCAN response to a field in VASP, 4 runs (96 to 102 atoms): 909 to 2,084 s each on 16 vCPUs (AMD EPYC, Intel Xeon).", "r²SCAN+rVV10 force constants in VASP, 4 runs (96 to 102 atoms): 874 to 1,953 s each on 16 vCPUs (AMD EPYC, Intel Xeon).", "r²SCAN+rVV10 elastic constants in VASP, 6 runs (96 to 102 atoms): 818 to 1,471 s each on 16 vCPUs (AMD EPYC, Intel Xeon).", "HSE06 levels in VASP, 4 runs (96 to 102 atoms): 214 to 593 s each on 16 vCPUs (AMD EPYC, Intel Xeon).", "r²SCAN optical spectrum in VASP, 4 runs (96 to 102 atoms): 510 to 777 s each on 16 vCPUs (AMD EPYC, Intel Xeon)."]}